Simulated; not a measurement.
{"material": "amorphous SiO₂/largely crystalline HfO₂ with an oxide layer of 75% P and 25% In", "family": "dipole layers between amorphous silica and largely crystalline hafnia", "design": {"dopant": "P", "codopant": "In", "share": 25}, "added_cations_1e14_per_cm2": {"In": 1.81, "P": 5.44}, "method": "Learned potentials made this structure. NEP89 quenched the two films, and PET-MAD relaxed them, and then, with every mass set to 25 u, melted the middle of the stack at 5000 K, held it at 3200 K for 4.5 ps, cooled it to 1400 K in 9 ps and then to 100 K, and relaxed it. r²SCAN at 500 eV (PAW, Γ point, dipole correction) then relaxed it for up to 12 steps, towards 0.12 eV/Å. Atoms tagged 0 stayed where the potentials put them, and those tagged 2 moved as one body. The undoped stacks' and crystalline oxides' values were calculated beforehand in the DFT code, with the same PAW files. A threshold shift is the vacuum step of a blank, which is the same stack with a layer of HfO₂, less this stack's. In trials with P alone, no chain of bonds joined the silica to the hafnia in 3 of 16 cells. The shift of such a cell is that of two separate faces with the oxide between them, and not of a bonded gate stack.", "check_against_measurements": "This method missed its check: for six elements, differences between mean shifts were 0.32 V off, where 0.25 was allowed and predicting no change gives 0.44. That supports a large change's direction, and not its size. The other quantities are unchecked. No measured shift was compared for In. No measured shift was compared for P.", "limits": "There is no silicon channel, gate metal or fixed charge, and the layer was put at the interface by hand. The potentials have no explicit long-range electrostatics. PET-MAD's energies favour large dipoles more than r²SCAN's do, so it probably exaggerates differences between layers. The slab's free faces can set its gap. The melt's height is fixed by an assumed volume for each oxide, which the added thickness mostly repeats.", "note": "This is one small glass. Its step scatters from glass to glass by 0.6 to 1.2 V, depending on the layer, so only the mean of many is a prediction. A state's shares are as the DFT code divides it among the atoms, and another division would give other shares.", "zero_of_the_shifts": "The blank only adds HfO₂ to HfO₂, which should shift nothing, yet its vacuum step lies 0.26 ± 0.05 V from that of the stack with no layer, for an unknown cause. So the zero of these shifts is unsure by about that much, and those from the blank were mostly more negative than the measured ones.", "threshold_shift_of_all_cells_V": {"mean": -0.354, "standard_error": 0.098, "cells": 124, "mean_from_the_stack_with_no_layer": -0.081}, "r2SCAN": {"vacuum_step_hafnia_less_silica_eV": -0.084, "slab_gap_eV": 2.728, "highest_filled_state_shares": {"O": 0.95, "Si": 0.0, "Hf": 0.04, "P": 0.01, "In": 0.0}, "lowest_empty_state_shares": {"O": 0.53, "Si": 0.07, "Hf": 0.0, "P": 0.01, "In": 0.39}, "threshold_shift_V": -1.436, "largest_force_left_eV_per_angstrom": 0.054, "dopants": {"In": {"effective_coordination_number": 3.55, "oxygen_bond_angstrom": 2.038, "share_of_its_oxygens_on_Si": 0.43, "share_of_its_oxygens_on_Hf": 0.0}, "P": {"effective_coordination_number": 3.96, "oxygen_bond_angstrom": 1.54, "share_of_its_oxygens_on_Si": 0.17, "share_of_its_oxygens_on_Hf": 0.67}}, "Si_O_Si_bridges": 43, "oxygens_on_one_Si": 10, "O_O_bonds": 0}, "structure_from_the_learned_potentials": {"cell_angstrom": [10.5, 10.5, 30.0], "elements": "O Si O Si O O O Si O O Si Si O O Si Si O Si O Si O O O O O O Si O O Si Si O Si O O O O O O O O O Si O Si Si Si Si O O O O O O O O Si Si O O O O Si Si O O Si O O O O Si O O Hf O Hf O O O O O O O Hf Hf O Hf O O O O O O O O O O O Hf O Hf O O O Hf Hf O Hf O Hf O O O O Hf O O O O O Hf Hf Hf O Hf O Hf O O O O O Hf Hf O Hf Hf Hf O Hf O Hf O O O O O O O P O O P O P O O O O O P O O P P O In In O", "tags": "10011010111001110001011000111001110010000001100101111000100010110011111012112111111111122212211122222221211122212221212122211111222121122221112211111111111111111111111111", "positions_angstrom": [[5.943, 1.361, 12.049], [8.084, 5.656, 6.573], [2.458, 1.23, 7.77], [9.228, 0.934, 16.679], [3.985, 5.74, 9.789], [4.621, 7.228, 5.478], [2.376, 3.407, 9.812], [8.967, 0.831, 7.158], [3.953, 7.306, 12.245], [5.664, 8.011, 10.308], [3.43, 4.444, 10.605], [7.81, 8.662, 6.775], [7.625, 8.585, 8.408], [8.376, 6.557, 10.598], [2.457, 6.669, 12.072], [6.529, 9.11, 9.475], [8.011, 5.58, 8.202], [2.859, 3.557, 5.74], [8.404, 7.239, 6.246], [8.181, 6.666, 12.196], [5.014, 1.647, 7.216], [9.034, 7.974, 12.665], [9.656, 2.828, 12.514], [6.356, 9.006, 6.143], [0.539, 3.223, 7.938], [4.599, 8.04, 7.942], [5.961, 2.707, 11.129], [9.507, 4.263, 10.0], [6.593, 6.888, 12.507], [5.016, 5.669, 5.892], [3.93, 6.607, 8.368], [7.252, 10.003, 10.622], [1.226, 7.391, 9.213], [2.542, 5.048, 11.819], [9.648, 1.973, 6.209], [4.716, 5.544, 7.47], [1.08, 1.111, 10.162], [10.43, 6.488, 8.926], [6.643, 5.344, 5.808], [5.637, 10.237, 8.732], [2.336, 6.854, 8.126], [2.965, 3.714, 7.352], [6.07, 1.26, 8.363], [7.212, 3.596, 11.583], [5.43, 7.848, 11.923], [10.417, 3.417, 6.419], [4.815, 8.59, 6.412], [9.401, 9.533, 12.446], [9.85, 0.458, 8.452], [9.898, 9.792, 10.936], [8.116, 10.436, 12.913], [9.119, 10.091, 17.5], [1.728, 7.272, 10.759], [3.967, 4.629, 5.146], [7.546, 1.38, 7.716], [0.984, 8.976, 9.018], [6.714, 10.439, 12.092], [3.644, 0.997, 6.628], [3.87, 9.921, 6.197], [9.304, 4.615, 6.189], [4.586, 3.547, 11.28], [1.226, 3.705, 5.437], [9.092, 5.685, 9.427], [8.338, 3.708, 12.764], [8.76, 9.914, 6.37], [3.258, 1.998, 5.381], [0.242, 10.305, 9.635], [5.633, 9.332, 12.591], [6.028, 2.289, 9.585], [8.638, 5.301, 12.947], [9.316, 2.274, 17.562], [2.073, 2.758, 8.304], [0.03, 7.572, 19.415], [3.307, 9.156, 23.033], [8.252, 3.959, 18.063], [8.671, 2.451, 21.187], [1.554, 8.042, 23.318], [1.392, 2.46, 21.288], [1.852, 7.715, 21.3], [3.734, 1.412, 18.657], [9.835, 7.265, 15.322], [8.309, 5.252, 21.054], [9.936, 4.701, 19.012], [3.123, 4.077, 19.607], [3.057, 5.991, 20.86], [3.124, 1.688, 20.648], [5.157, 7.956, 21.184], [10.305, 0.129, 24.421], [8.554, 4.227, 24.847], [5.053, 4.226, 24.854], [2.518, 6.648, 19.025], [8.556, 1.421, 24.796], [1.557, 9.481, 24.845], [4.54, 4.706, 17.298], [5.639, 1.711, 14.944], [8.524, 7.819, 21.076], [10.304, 9.157, 23.032], [8.554, 9.479, 24.847], [5.054, 6.669, 24.797], [3.306, 5.376, 24.423], [10.302, 1.379, 22.836], [3.307, 0.126, 24.424], [1.552, 6.671, 24.79], [0.13, 9.931, 19.986], [1.551, 1.422, 24.793], [1.884, 8.794, 19.602], [9.998, 6.186, 20.804], [6.771, 2.709, 19.078], [6.805, 0.127, 24.423], [3.307, 3.907, 23.032], [8.553, 2.791, 23.321], [8.336, 0.202, 20.122], [6.801, 3.908, 23.034], [3.306, 1.38, 22.841], [5.055, 9.478, 24.85], [1.41, 4.972, 18.65], [6.799, 6.63, 22.841], [6.64, 8.323, 19.327], [6.802, 9.158, 23.031], [2.542, 10.368, 20.677], [10.304, 6.629, 22.837], [8.553, 8.042, 23.321], [6.803, 5.376, 24.425], [1.391, 7.301, 15.308], [6.811, 5.274, 18.867], [10.296, 1.289, 20.634], [7.933, 1.152, 15.639], [6.847, 6.466, 20.618], [1.558, 4.229, 24.847], [3.306, 6.63, 22.84], [5.058, 1.42, 24.799], [5.025, 2.56, 21.055], [8.556, 6.668, 24.791], [5.163, 4.03, 19.198], [8.963, 8.946, 19.197], [10.306, 3.905, 23.032], [5.055, 8.04, 23.322], [1.556, 2.791, 23.32], [10.306, 5.377, 24.42], [1.246, 5.152, 20.831], [6.917, 1.474, 20.668], [5.583, 10.372, 20.419], [5.054, 2.79, 23.324], [6.803, 1.382, 22.839], [5.059, 5.392, 20.711], [2.387, 1.589, 16.591], [1.321, 1.754, 18.93], [0.557, 6.375, 17.089], [4.098, 8.777, 19.111], [8.709, 7.449, 17.632], [0.965, 0.05, 14.612], [7.574, 3.095, 14.091], [10.494, 0.787, 15.553], [2.364, 1.041, 18.006], [3.084, 6.278, 15.858], [6.985, 2.351, 15.324], [2.052, 10.051, 17.925], [6.932, 3.312, 16.474], [3.704, 4.018, 14.991], [2.122, 4.24, 16.913], [0.14, 10.008, 13.409], [9.515, 6.592, 16.691], [1.566, 9.301, 15.285], [2.068, 0.942, 14.032], [5.332, 8.938, 19.948], [3.404, 4.816, 16.279], [1.614, 6.933, 13.409], [0.132, 2.81, 10.741], [3.603, 1.978, 15.045], [8.851, 5.226, 16.531]]}, "structure_after_r2SCAN": {"cell_angstrom": [10.5, 10.5, 30.0], "elements": "O Si O Si O O O Si O O Si Si O O Si Si O Si O Si O O O O O O Si O O Si Si O Si O O O O O O O O O Si O Si Si Si Si O O O O O O O O Si Si O O O O Si Si O O Si O O O O Si O O Hf O Hf O O O O O O O Hf Hf O Hf O O O O O O O O O O O Hf O Hf O O O Hf Hf O Hf O Hf O O O O Hf O O O O O Hf Hf Hf O Hf O Hf O O O O O Hf Hf O Hf Hf Hf O Hf O Hf O O O O O O O P O O P O P O O O O O P O O P P O In In O", "tags": "10011010111001110001011000111001110010000001100101111000100010110011111012112111111111122212211122222221211122212221212122211111222121122221112211111111111111111111111111", "positions_angstrom": [[5.983, 1.38, 12.063], [8.084, 5.656, 6.573], [2.458, 1.23, 7.77], [9.361, 1.076, 16.608], [3.995, 5.736, 9.779], [4.621, 7.228, 5.478], [2.385, 3.413, 9.808], [8.967, 0.831, 7.158], [3.995, 7.301, 12.216], [5.697, 8.019, 10.308], [3.445, 4.448, 10.608], [7.81, 8.662, 6.775], [7.625, 8.585, 8.408], [8.394, 6.551, 10.596], [2.494, 6.682, 12.06], [6.547, 9.128, 9.485], [8.011, 5.58, 8.202], [2.859, 3.557, 5.74], [8.404, 7.239, 6.246], [8.222, 6.685, 12.197], [5.014, 1.647, 7.216], [9.086, 7.994, 12.638], [9.672, 2.853, 12.494], [6.356, 9.006, 6.143], [0.539, 3.223, 7.938], [4.599, 8.04, 7.942], [5.979, 2.717, 11.135], [9.531, 4.248, 9.958], [6.636, 6.904, 12.506], [5.016, 5.669, 5.892], [3.93, 6.607, 8.368], [7.27, 10.034, 10.617], [1.226, 7.392, 9.214], [2.551, 5.058, 11.812], [9.648, 1.973, 6.209], [4.716, 5.544, 7.47], [1.104, 1.137, 10.106], [10.43, 6.488, 8.926], [6.643, 5.344, 5.808], [5.637, 10.237, 8.732], [2.336, 6.854, 8.126], [2.965, 3.714, 7.352], [6.07, 1.26, 8.363], [7.232, 3.62, 11.561], [5.472, 7.859, 11.927], [10.417, 3.417, 6.419], [4.815, 8.59, 6.412], [9.454, 9.558, 12.444], [9.85, 0.458, 8.452], [9.916, 9.819, 10.92], [8.161, 10.448, 12.907], [9.355, 10.249, 17.46], [1.756, 7.278, 10.745], [3.967, 4.629, 5.146], [7.546, 1.38, 7.716], [0.984, 8.976, 9.018], [6.751, 10.456, 12.104], [3.644, 0.997, 6.628], [3.87, 9.921, 6.197], [9.304, 4.615, 6.189], [4.598, 3.552, 11.283], [1.226, 3.705, 5.437], [9.098, 5.679, 9.426], [8.352, 3.731, 12.757], [8.76, 9.914, 6.37], [3.258, 1.998, 5.381], [0.258, 10.317, 9.625], [5.672, 9.342, 12.587], [6.021, 2.284, 9.588], [8.678, 5.319, 12.938], [9.489, 2.45, 17.424], [2.073, 2.758, 8.304], [0.3, 7.713, 19.351], [3.583, 9.326, 22.983], [8.491, 4.13, 18.015], [8.945, 2.621, 21.133], [1.831, 8.212, 23.268], [1.681, 2.606, 21.231], [2.123, 7.877, 21.251], [3.844, 1.599, 18.545], [10.004, 7.449, 15.291], [8.554, 5.427, 20.973], [10.176, 4.864, 18.936], [3.381, 4.245, 19.542], [3.315, 6.149, 20.823], [3.412, 1.842, 20.6], [5.414, 8.143, 21.127], [10.582, 0.299, 24.371], [8.83, 4.396, 24.797], [5.329, 4.396, 24.804], [2.785, 6.813, 18.977], [8.833, 1.59, 24.746], [1.834, 9.65, 24.795], [4.762, 4.907, 17.207], [5.683, 1.823, 15.046], [8.79, 7.984, 21.019], [10.581, 9.326, 22.982], [8.83, 9.648, 24.797], [5.331, 6.839, 24.747], [3.583, 5.546, 24.373], [10.578, 1.549, 22.786], [3.583, 0.295, 24.374], [1.828, 6.84, 24.74], [0.377, 10.061, 19.998], [1.827, 1.592, 24.744], [2.145, 8.949, 19.556], [10.254, 6.357, 20.764], [7.024, 2.902, 19.043], [7.082, 0.297, 24.373], [3.584, 4.076, 22.982], [8.83, 2.96, 23.271], [8.593, 0.38, 20.054], [7.077, 4.077, 22.984], [3.583, 1.549, 22.791], [5.332, 9.647, 24.8], [1.654, 5.154, 18.607], [7.076, 6.8, 22.791], [6.897, 8.516, 19.279], [7.079, 9.328, 22.981], [2.805, 10.538, 20.609], [10.581, 6.798, 22.787], [8.83, 8.212, 23.271], [7.08, 5.545, 24.375], [1.558, 7.463, 15.272], [7.041, 5.466, 18.789], [10.565, 1.444, 20.604], [7.988, 1.238, 15.663], [7.094, 6.644, 20.556], [1.834, 4.398, 24.797], [3.582, 6.799, 22.79], [5.335, 1.59, 24.749], [5.293, 2.731, 20.994], [8.833, 6.837, 24.741], [5.416, 4.225, 19.124], [9.225, 9.115, 19.166], [10.582, 4.074, 22.982], [5.331, 8.209, 23.272], [1.833, 2.96, 23.27], [10.582, 5.546, 24.37], [1.5, 5.316, 20.765], [7.188, 1.65, 20.62], [5.823, 10.562, 20.351], [5.33, 2.959, 23.274], [7.08, 1.551, 22.789], [5.318, 5.561, 20.658], [2.402, 1.727, 16.519], [1.405, 1.89, 18.856], [0.757, 6.518, 17.015], [4.357, 8.95, 19.047], [8.933, 7.589, 17.625], [1.053, 0.178, 14.517], [7.592, 3.125, 14.066], [10.55, 0.914, 15.412], [2.464, 1.198, 17.947], [3.265, 6.449, 15.775], [7.048, 2.447, 15.362], [2.207, 10.196, 17.875], [7.074, 3.462, 16.462], [3.888, 4.186, 14.916], [2.35, 4.399, 16.859], [0.232, 10.056, 13.338], [9.706, 6.748, 16.65], [1.709, 9.464, 15.203], [2.122, 1.1, 13.928], [5.584, 9.122, 19.888], [3.613, 4.995, 16.209], [1.667, 6.987, 13.389], [0.164, 2.821, 10.75], [3.648, 2.154, 15.018], [9.037, 5.392, 16.457]]}, "run_times": ["melt and quench of 2 cells with the learned potential PET-MAD, 64 runs (170 atoms): 2,141 to 4,055 s each on 4 vCPUs (AMD EPYC, Intel Xeon).", "r²SCAN relaxation, 128 runs (170 atoms): 120 to 1,456 s each on 16 vCPUs (AMD EPYC, Intel Xeon).", "HSE06 single point, 4 runs (170 atoms): 403 to 1,291 s each on 16 vCPUs (AMD EPYC, Intel Xeon)."]}